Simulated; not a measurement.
{"formula": "SrMg2PtZn", "space_group": "I4mm", "property": "orbital make-up of the electronic states", "method": {"name": "r²SCAN, with Löwdin's projections of the states", "program": "our DFT code", "known_error": "In our tests on 61 crystals, our DFT code and VASP agreed within 0.05 eV on a centre and 1 point on a share nine times in ten, but another choice of orbitals often changes a share by 10 to 60% of itself, and typically moves a centre by 0.1 eV, or by 0.3 for an early metal's d and 0.7 for a metal's p."}, "notes": ["Our DFT code projects the states on free atoms' orbitals, made orthogonal by Löwdin's method, and our own script averages over energy, so counts and shares are approximate.", "A shell's centre is the mean energy of the middle 80% of its filled states, over all its element's atoms, and its marks are the means around their 10% and 90% points. Its count includes its share of the bonds, so a formally empty shell has one too.", "In our tests against measurement (in arXiv:1505.05245 and arXiv:2007.11150), r²SCAN put the d states of Zn and Cd 1.6 to 3.2 eV too high.", "Energies are from the Fermi level, and states are counted down to −12 eV, or −17 for Zn 3d. A shell may have gaps between its marks, so its centre is a mean and needn't be a level. Weight in a distant band can pull a mark far out, and the centre too.", "Densities of states are of both spins, and are converged to about 5%, except beside narrow peaks and in dips. Those at the Fermi level are averaged over about 0.1 eV, so beside a steep edge they take in its tail.", "The empty d shell of Sr is projected on for the shares, and not for the counts.", "The d shell of Sr is wide enough to take in part of the neighbours' states, so its weight at the Fermi level can be too high.", "These states are calculated without spin–orbit coupling, which would split Pt 5d."], "caution": "Some of these results are doubtful; see the notes after them.", "structure": {"cell": {"a": 4.374, "c": 11.944}, "sites": [["Sr", "2a", 0, 0, 0], ["Mg", "4b", 0, 0.5, 0.2365], ["Pt", "2a", 0, 0, 0.6051], ["Zn", "2a", 0, 0, 0.3936]], "relaxed_in": "r²SCAN", "starting_structure": "a calculated one from the Open Quantum Materials Database"}, "values": {"filled_shells": {"Pt 5d": {"electrons_per_atom": 9.5, "centre_eV": -3.14, "lower_mark_eV": -3.8, "upper_mark_eV": -2.4}, "Zn 3d": {"electrons_per_atom": 10.0, "centre_eV": -7.44, "lower_mark_eV": -7.5, "upper_mark_eV": -7.4}}, "states_at_the_fermi_level_per_eV_per_atom": 0.44, "mean_states_per_eV_per_atom_in_ranges_from_the_fermi_level": {"−1.5 to 0 eV": 0.36, "−0.3 to 0 eV": 0.39, "0 to 0.3 eV": 0.51, "0 to 1.5 eV": 0.53}, "shares_at_the_fermi_level_percent": {"Sr 4d": 26, "Pt 5d": 6, "the rest": 67}, "states_at_the_fermi_level_per_eV_per_atom_of_its_element": {"Sr 4d": 0.58, "Pt 5d": 0.14, "Zn 3d": 0.007}}, "ground_state": {"method": "r²SCAN", "program": "our DFT code", "energy_above_hull_meV_per_atom": 34, "magnetic_order": "none"}, "notes_on_the_results": {"notes": ["Within 1.5 eV of the Fermi level the density of states, per eV and atom and averaged over about 0.1 eV, is highest (0.59) at +1.00 eV. Within 1.5 eV of the Fermi level it is lowest (0.29) at −1.35 eV.", "The rest of the states lies in shells that aren't named, such as most elements' outer s, or in no orbital, as between the atoms. At the Fermi level it is so large that the named shells are a poor description. Most metals' empty p shells aren't projected on, so their neighbours' counts and shares take in part of that weight."]}, "run_times": {"this_property": ["Our DFT code, r²SCAN single point with density of states, 2 runs (5 atoms, 9×9×9 k-mesh, 16×16×16 k-mesh for the density of states): 53 to 54 s each on 4 vCPUs (AMD EPYC).", "Of these, the runs added for the analysis of the shells (methods run: r²SCAN) used 3.6 vCPU-minutes.", "Of these, the runs added for the analysis of the Fermi level (methods run: r²SCAN) used 3.5 vCPU-minutes.", "A calculation may also rest on runs that weren't added for it."]}}